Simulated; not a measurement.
{"material": "monolayer Bi₂Te₃ on Co(0001)", "family": "contacts to monolayer semiconductors", "design": {"channel": "Bi2Te3", "contact": "Co", "face": null}, "system": "monolayer Bi₂Te₃ on Co(0001)", "channel": "Bi₂Te₃", "contact": "Co", "contact_structure": "hcp", "contact_face": "(0001)", "method": "One unstrained sheet on a slab of the contact, relaxed in r²SCAN+rVV10 by our DFT code, with 0.1 eV of Gaussian smearing, from a structure that the learned potential PET-MAD had chosen and relaxed. The Fermi level and the electrostatic potential are from r²SCAN+rVV10 single points in our DFT code. The work of separation is from r²SCAN+rVV10 single points on the whole and its two parts, in our DFT code. The free sheet's HSE06 band edges, from our DFT code, with spin–orbit shifts from HSE06 runs with and without the coupling in our DFT code, are placed by the electrostatic potential at the sheet's innermost atoms. The values are the cells' weighted mean. The check against measurements used spin–orbit shifts from r²SCAN+rVV10 in VASP, and wasn't repeated with the shifts that are used here.", "check_against_measurements": {"summary": "Against published spectra of 18 monolayers on clean conductors (such as those of Bruix et al.), hole barriers were 0.20 eV off (root mean square, and 0.64 at worst), and the change from one channel to another 0.13 eV off, while three monolayer transistors' electron barriers (Xing et al. and Liu et al.) were 0.16 to 0.63 eV under the calculated ones. The change from one contact to another is much less sure: in those spectra it was 0.23 eV off, no better than predicting no change (0.20), and in devices, mostly of thicker flakes that were calculated as one sheet, it was 0.34 eV off against 0.42, a gain that rests on one laboratory's series, with only 5 of 14 large calculated changes measured at half their size or more. One more measured contact gave no result, as its relaxation didn't settle. A later comparison, with one spectrum each of MoSSe, WSSe, PtTe₂, phosphorene, arsenene and PbI₂ (such as that of Sakano et al.), was worse: their hole barriers were 0.38 eV off (0.73 for phosphorene), and a change of channel 0.41 eV, against 0.73 for predicting none. Beyond those, only the dichalcogenides of Mo and W, PtSe₂, InSe and GaSe were compared. The other properties, the metallic compounds and most of the other contacts weren't.", "properties": {"electron barrier": {"bar": "missed, with an error of 0.23 eV in a change of contact in spectra, against 0.20 for predicting no change, though it met the bar in devices and, over all the spectra, for a change of channel", "least_change_taken_as_resolved": "0.45 eV"}, "hole barrier": {"bar": "missed, with an error of 0.23 eV in a change of contact in spectra, against 0.20 for predicting no change, though it met the bar in devices and, over all the spectra, for a change of channel", "least_change_taken_as_resolved": "0.45 eV"}}, "failed": {"a barrier's change between two contacts, against spectra": "an error in a change of 0.23 eV, against a bar of 0.40 and 0.20 for predicting no change, though it beat that against devices"}}, "limits": "This is an ideal, clean and static contact to an undoped sheet, unlike a metal that is evaporated straight onto one. The free sheet's edges are moved rigidly, which leaves out the contact's screening of the gap and the mixing of their states. Barriers read from transistors can be far lower. Only pure Fe, Co and Ni have spin, and no charge density wave is looked for, though a contact's free top layer can relax into one. The sheet can shift one thin slab's work function by up to about 0.3 eV.", "caution": "Some of these results are doubtful; see the notes after them.", "definitions": "The electron barrier is the sheet's conduction edge less the Fermi level, and the hole barrier the Fermi level less its valence edge. The spacing is between the two facing planes of atoms. The work of separation parts the two without letting either relax.", "free_sheet": {"structure": "quintuple layer", "lattice_A": [4.372, 4.372], "ionisation_energy_eV": 5.577, "electron_affinity_eV": 5.139}, "values": {"electron_barrier_eV": -1.013, "hole_barrier_eV": 1.451, "work_function_of_slab_underside_eV": 4.922, "vacuum_level_change_on_adding_sheet_eV": -0.62, "rigid_work_of_separation_J_per_m2": 1.341, "spacing_between_outer_planes_A": 2.236}, "cells": [{"contact_thickness": "5 planes", "contact_strains": [0.0246, 0.0246], "area_A2": 16.55, "weight": 0.5, "values": {"electron_barrier_eV": -0.996, "hole_barrier_eV": 1.434, "work_function_of_slab_underside_eV": 4.903, "vacuum_level_change_on_adding_sheet_eV": -0.584, "rigid_work_of_separation_J_per_m2": 1.343, "spacing_between_outer_planes_A": 2.229}, "largest_force_eV_per_A": 0.029, "structure_from_learned_potential": {"cell_A": [[4.372, 0.0, 0.0], [-2.186, 3.786, 0.0], [0.0, 0.0, 31.38]], "symbols": ["Bi", "Bi", "Te", "Te", "Te", "Co", "Co", "Co", "Co", "Co", "Co", "Co", "Co", "Co", "Co", "Co", "Co", "Co", "Co", "Co"], "positions_A": [[1.469, 2.515, 22.66], [1.461, 5.04, 18.546], [3.653, 3.785, 20.509], [1.461, 2.519, 16.654], [1.468, 5.043, 24.38], [0.003, 0.002, 14.56], [2.187, 1.256, 14.558], [-0.002, 2.524, 14.561], [3.643, 1.262, 12.687], [1.457, 2.524, 12.687], [-0.729, 3.786, 12.687], [0.0, 0.0, 10.77], [2.186, 1.262, 10.77], [0.0, 2.524, 10.77], [3.643, 1.262, 8.849], [1.457, 2.524, 8.849], [-0.729, 3.786, 8.849], [0.0, 0.0, 7.0], [2.186, 1.262, 7.0], [0.0, 2.524, 7.0]]}, "structure_after_dft": {"cell_A": [[4.372, 0.0, 0.0], [-2.186, 3.786, 0.0], [0.0, 0.0, 31.38]], "symbols": ["Bi", "Bi", "Te", "Te", "Te", "Co", "Co", "Co", "Co", "Co", "Co", "Co", "Co", "Co", "Co", "Co", "Co", "Co", "Co", "Co"], "positions_A": [[1.459, 2.52, 22.845], [1.46, 5.045, 18.734], [3.645, 3.782, 20.751], [1.459, 2.521, 16.861], [1.459, 5.044, 24.57], [0.011, 0.011, 14.632], [2.19, 1.248, 14.632], [-0.014, 2.529, 14.632], [3.643, 1.262, 12.718], [1.457, 2.524, 12.718], [-0.729, 3.786, 12.718], [0.0, 0.0, 10.724], [2.186, 1.262, 10.724], [0.0, 2.524, 10.724], [3.643, 1.262, 8.729], [1.457, 2.524, 8.729], [-0.729, 3.786, 8.729], [0.0, 0.0, 6.83], [2.186, 1.262, 6.83], [0.0, 2.524, 6.83]]}}, {"contact_thickness": "6 planes", "contact_strains": [0.0246, 0.0246], "area_A2": 16.55, "weight": 0.5, "values": {"electron_barrier_eV": -1.031, "hole_barrier_eV": 1.468, "work_function_of_slab_underside_eV": 4.941, "vacuum_level_change_on_adding_sheet_eV": -0.656, "rigid_work_of_separation_J_per_m2": 1.338, "spacing_between_outer_planes_A": 2.242}, "largest_force_eV_per_A": 0.033, "structure_from_learned_potential": {"cell_A": [[4.372, 0.0, 0.0], [-2.186, 3.786, 0.0], [0.0, 0.0, 33.291]], "symbols": ["Bi", "Bi", "Te", "Te", "Te", "Co", "Co", "Co", "Co", "Co", "Co", "Co", "Co", "Co", "Co", "Co", "Co", "Co", "Co", "Co", "Co", "Co", "Co"], "positions_A": [[1.473, 2.516, 24.571], [1.462, 5.04, 20.458], [3.656, 3.786, 22.423], [1.462, 2.52, 18.565], [1.472, 5.044, 26.291], [0.003, 0.001, 16.472], [2.186, 1.255, 16.47], [-0.002, 2.523, 16.473], [3.643, 1.262, 14.599], [1.457, 2.524, 14.599], [-0.729, 3.786, 14.599], [0.0, 0.0, 12.682], [2.186, 1.262, 12.682], [0.0, 2.524, 12.682], [3.643, 1.262, 10.77], [1.457, 2.524, 10.77], [-0.729, 3.786, 10.77], [0.0, 0.0, 8.85], [2.186, 1.262, 8.85], [0.0, 2.524, 8.85], [3.643, 1.262, 7.0], [1.457, 2.524, 7.0], [-0.729, 3.786, 7.0]]}, "structure_after_dft": {"cell_A": [[4.372, 0.0, 0.0], [-2.186, 3.786, 0.0], [0.0, 0.0, 33.291]], "symbols": ["Bi", "Bi", "Te", "Te", "Te", "Co", "Co", "Co", "Co", "Co", "Co", "Co", "Co", "Co", "Co", "Co", "Co", "Co", "Co", "Co", "Co", "Co", "Co"], "positions_A": [[1.462, 2.522, 24.805], [1.463, 5.047, 20.697], [3.648, 3.784, 22.711], [1.462, 2.522, 18.826], [1.462, 5.046, 26.525], [0.01, 0.009, 16.583], [2.189, 1.25, 16.583], [-0.012, 2.528, 16.583], [3.643, 1.262, 14.681], [1.457, 2.524, 14.681], [-0.729, 3.786, 14.681], [0.0, 0.0, 12.631], [2.186, 1.262, 12.631], [0.0, 2.524, 12.631], [3.643, 1.262, 10.701], [1.457, 2.524, 10.701], [-0.729, 3.786, 10.701], [0.0, 0.0, 8.657], [2.186, 1.262, 8.657], [0.0, 2.524, 8.657], [3.643, 1.262, 6.766], [1.457, 2.524, 6.766], [-0.729, 3.786, 6.766]]}}], "notes_on_the_results": {"notes": ["in the slab's own method the sheet's conduction edge lies at −0.22 eV from the Fermi level, so with 0.1 eV of smearing electrons enter that band and hold the Fermi level there; the electron barrier uses HSE06's edge with its spin–orbit shift, which lies at −0.79 eV from that one", "a negative electron barrier means that there is none, and its size is overstated, by up to 0.79 eV, since in the slab's own method, which has no spin–orbit coupling, that band begins to fill so much later", "the sheet is chemically bound, by over 1 J/m², so mixed states may lie in its gap, and the barriers only say where the free sheet's edges would lie"]}, "run_times": ["starting structure from the learned potential PET-MAD, 2 runs (20 to 23 atoms): 30 to 31 s each on 16 vCPUs (AMD EPYC).", "r²SCAN+rVV10 relaxation in our DFT code, 2 runs (20 to 23 atoms): 247 to 569 s each on 16 vCPUs (AMD EPYC, Intel Xeon).", "r²SCAN+rVV10 single point in our DFT code, 2 runs (20 to 23 atoms): 370 to 972 s each on 16 vCPUs (AMD EPYC, Intel Xeon).", "r²SCAN+rVV10 single points on the whole and its two parts in our DFT code, 2 runs (20 to 23 atoms): 270 to 438 s each on 16 vCPUs (Intel Xeon).", "HSE06 run on the free sheet of Bi₂Te₃ for its spin–orbit shifts, without the coupling, started from r²SCAN, in our DFT code (5 atoms): 61 s on 16 vCPUs (Intel Xeon).", "HSE06 run on the free sheet of Bi₂Te₃ for its spin–orbit shifts, with the coupling, started from r²SCAN, in our DFT code (5 atoms): 1,877 s on 16 vCPUs (Intel Xeon)."]}